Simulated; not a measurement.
{"step": "a step that breaks Ga139–O154, Al178–F286, O197–H287 and Al276–F286 and forms Ga139–F286, O154–H287, O197–Al275 and O217–Al276, which the search gave in place of Ga–O + HF → Ga–F + H–O", "site": "one of the stack's own Ga–O bonds", "place": "0.1 Å into the amorphous Al₂O₃ from interface 1, the Ga face, (0001), of GaN under Al₂O₃", "stack": "Al₂O₃ on GaN(0001)", "model": "The clean cell has 285 atoms and is 11.5 × 11.5 Å in the plane. It repeats 13 Å of GaN and 11 Å of amorphous Al₂O₃, with no vacuum. The cell is a periodic stack of 13 Å of GaN(0001), at its own r²SCAN lattice in the plane, and 11 Å of amorphous Al₂O₃, of about 3.2 g/cm³. The channel's two faces have 14 Ga–O, 12 N–Al, 3 N–H and 1 Ga–H bonds. The film has just enough oxygen to close every shell. The learned potentials NEP89 and PET-MAD melted the film and cooled it over about 110 ps, with restraints that kept the faces' chosen bonds, the layers and a small dipole, and hindered its crystallising. It was chosen from several such quenches for a clean gap and a weak field in the channel, in r²SCAN. r²SCAN made and undid 24 defects in it, to let it settle, and relaxed its atoms and its period. A real interface has many local structures, and this is only one model. The disorder of so small a cell leaves a built-in field of about 0.9 V/nm in the film, in HSE06, which shifts its levels with depth. The Al₂O₃ has partly ordered, following the crystal, with its O in five planes, so it is no true glass, though its band edges are taken as the glass's.", "method": "Plane-wave PAW DFT in our DFT code, with waves that fade out about a cutoff of 510 eV and end at 561, the one k-point (¼, ¼, ¼) and 0.01 eV of Gaussian smearing. A model of springs sketched routes for this step, with its possible partners and the sides from which they meet. PET-MAD and another learned potential followed those, and proposed 4 routes. The meta-GGA r²SCAN took a single point at each one's top, and relaxed the ends of each, with all atoms free in a fixed lattice. It ran a climbing-image nudged elastic band of five inner images on 1 of them. The screened hybrid HSE06 then relaxed that route's ends and band again. The values in the double range-separated hybrid HISS are single points on HSE06's structures. The values in r²SCAN+rVV10 and the GGA RPBE are single points on r²SCAN's structures. The periodic images of each stage's fitted dipole are removed by this study's own model of layered dielectrics. Every functional's start, top and end were solved with a search for lower electronic states. This is one step at one site of one model, and another mechanism can be lower. The energies have no vibrations, tunnelling or temperature.", "known_errors": "Against 10 measured activation energies of H₂'s reaction with dangling bonds and of the H's loss, with zero-point terms, HSE06 was 0.35 eV off on average (16% of their size). That missed our marks, but beat predicting no change between like cases. The others' mean misses were: HISS 0.36 eV (17%), r²SCAN 0.39 eV (18%). At the Si and Ge of a channel, its barriers counted from H₂ in the gas were on average 0.33 eV too low (21%), and its energies to free an H atom 0.48 eV too high (18%). Some of the measured barriers count from H₂ dissolved in the oxide, which could move that first error by 0.1 eV (6%) either way. Those are all in Si, SiGe, SiC or SiO₂, and no other material's, passivant's or step's energy was checked. In 162 cases drawn at random, a wider search from another seed found a top over 0.1 eV lower in r²SCAN for 11, by up to 1.05 eV (65% of its barrier). In 124 cases, VASP's r²SCAN barrier on the same structures differed by 0.01 eV on average (0.9%).", "notes": ["The path was begun for the named step, so a more direct one between these ends can be much lower.", "In HSE06 and r²SCAN the step between the relaxed ends differs from its name, as O197–H287 also breaks and F286–H287 is parted at both ends."], "conventions": "The reaction energy is the end's less the start's. Each is this route's own local minimum, with the reactants or the products side by side, and their lowest form can lie well under it. Atoms keep their numbers in the clean stack, but for added ones and the site's own H, which follow those, and z runs across the layers. Each near atom is given in one periodic image, so a bond may cross the cell's edge. An IAO charge is an atom's charge in our DFT code's intrinsic atomic orbitals.", "bonds_in_HSE06": {"broken": ["Ga139–O154", "Al178–F286", "O197–H287", "Al276–F286"], "formed": ["Ga139–F286", "O154–H287", "O197–Al275", "O217–Al276"]}, "barrier_eV": {"HSE06": 2.02, "HISS": 2.14, "r²SCAN": 2.01, "r²SCAN+rVV10": 1.99, "RPBE": 1.9}, "reverse_barrier_eV": {"HSE06": 0.77, "HISS": 0.86, "r²SCAN": 0.69, "r²SCAN+rVV10": 0.65, "RPBE": 0.48}, "reaction_energy_eV": {"HSE06": 1.25, "HISS": 1.28, "r²SCAN": 1.32, "r²SCAN+rVV10": 1.34, "RPBE": 1.43}, "eV over the neutral site alone and HF in the gas": {"start": {"HSE06": -0.82, "HISS": -1.0, "r²SCAN": -1.07, "r²SCAN+rVV10": -1.27, "RPBE": -0.12}, "top": {"HSE06": 1.2, "HISS": 1.14, "r²SCAN": 0.94, "r²SCAN+rVV10": 0.72, "RPBE": 1.78}, "end": {"HSE06": 0.43, "HISS": 0.28, "r²SCAN": 0.25, "r²SCAN+rVV10": 0.07, "RPBE": 1.3}}, "agreement_of_the_functionals": {"spread_of_the_barrier": "0.24 eV, or 12% of HSE06's barrier", "all_give_the_reaction_energy_one_sign": true}, "paths": {"HSE06": {"distance_along_it_angstrom": [0.0, 1.31, 2.57, 3.73, 5.06, 5.99, 7.07], "uncorrected_energy_eV": [0.0, 0.76, 1.18, 1.77, 2.02, 1.57, 1.25], "lengths_angstrom": {"Ga139–O154": [1.92, 1.89, 1.91, 1.95, 2.04, 2.39, 2.95], "Ga139–F286": [4.33, 4.04, 3.53, 3.09, 2.54, 2.3, 1.97], "O154–H287": [3.18, 2.87, 2.68, 2.41, 1.8, 1.04, 0.99], "Al178–F286": [1.95, 2.39, 3.03, 3.44, 4.16, 4.56, 4.65], "O197–Al275": [3.08, 3.02, 2.73, 2.3, 2.1, 2.04, 2.08], "O197–H287": [0.98, 0.98, 1.03, 1.36, 1.98, 2.47, 2.51], "O217–Al276": [3.28, 3.18, 2.92, 2.95, 2.87, 2.75, 2.04], "Al276–F286": [1.84, 1.74, 1.76, 2.31, 3.02, 3.25, 3.36], "F286–H287": [2.42, 1.58, 1.3, 1.01, 0.95, 1.32, 1.42]}}, "r²SCAN": {"distance_along_it_angstrom": [0.0, 1.17, 2.46, 3.78, 5.07, 6.01, 7.01], "uncorrected_energy_eV": [0.0, 0.62, 1.19, 1.79, 2.01, 1.54, 1.32], "lengths_angstrom": {"Ga139–O154": [1.92, 1.89, 1.91, 1.96, 2.04, 2.42, 2.89], "Ga139–F286": [4.33, 4.11, 3.57, 3.03, 2.51, 2.25, 1.98], "O154–H287": [3.14, 2.82, 2.72, 2.42, 1.79, 1.03, 1.0], "Al178–F286": [1.96, 2.31, 3.01, 3.51, 4.2, 4.6, 4.66], "O197–Al275": [3.07, 3.01, 2.78, 2.32, 2.11, 2.05, 2.08], "O197–H287": [0.98, 0.98, 1.03, 1.37, 2.0, 2.46, 2.49], "O217–Al276": [3.28, 3.21, 2.98, 2.99, 2.9, 2.78, 2.06], "Al276–F286": [1.85, 1.75, 1.76, 2.38, 3.04, 3.27, 3.37], "F286–H287": [2.4, 1.63, 1.31, 1.01, 0.95, 1.35, 1.43]}}}, "hydrogen's_vibrations_in_r²SCAN": {"moving_atoms_with_all_others_held": ["H287"], "harmonic_modes_per_cm": {"start": [586, 1224, 3378], "top": ["390i", 796, 3303], "end": [881, 1271, 2982]}, "zero_point_energy_to_add_eV": {"barrier": {"H": -0.068, "D": -0.048}, "reverse_barrier": {"H": -0.064, "D": -0.045}, "reaction_energy": {"H": -0.003, "D": -0.002}}}, "rates": {"about": "Estimates as (kT/h) exp(−barrier/kT), with any zero-point term above, and with no entropy or tunnelling. They are for atoms that already lie as at that end, so the supply of a reactant isn't in them. A barrier under 0.15 eV has none, nor has a path with no top between its ends, or an end that is held or that lies over a dip. The isotope ratio is from the harmonic partition functions of the modes above. An error of 0.1 eV is a factor of 18 at 125 °C, and of 6 at 400 °C.", "forward at 125 °C": {"log10_per_second": {"HSE06": -11.8, "HISS": -13.3, "r²SCAN": -11.7, "r²SCAN+rVV10": -11.4, "RPBE": -10.3}, "spread_in_decades": 3.0, "rate_over_that_with_D_for_every_moving_H": 1.9}, "forward at 400 °C": {"log10_per_second": {"HSE06": -1.5, "HISS": -2.4, "r²SCAN": -1.4, "r²SCAN+rVV10": -1.2, "RPBE": -0.6}, "spread_in_decades": 1.8, "rate_over_that_with_D_for_every_moving_H": 1.6}, "reverse at 125 °C": {"log10_per_second": {"HSE06": 4.0, "HISS": 2.8, "r²SCAN": 5.0, "r²SCAN+rVV10": 5.5, "RPBE": 7.7}, "spread_in_decades": 4.9, "rate_over_that_with_D_for_every_moving_H": 1.8}, "reverse at 400 °C": {"log10_per_second": {"HSE06": 7.9, "HISS": 7.2, "r²SCAN": 8.5, "r²SCAN+rVV10": 8.8, "RPBE": 10.0}, "spread_in_decades": 2.8, "rate_over_that_with_D_for_every_moving_H": 1.5}}, "electrons_in_HSE06": {"gap of GaN, eV": 3.21, "start": {"iao_charges": {"F286": -0.5, "H287": 0.4, "Ga139": 0.94, "O154": -0.82}}, "top": {"iao_charges": {"F286": -0.39, "H287": 0.46, "Ga139": 0.94, "O154": -0.83}}, "end": {"iao_charges": {"F286": -0.48, "H287": 0.39, "Ga139": 0.97, "O154": -0.79}}}, "ends_in_HSE06": {"start": [{"atom": "F286", "bonds_angstrom": {"Al276": 1.842, "Al178": 1.952}, "bond_angles_degrees": [157.2]}, {"atom": "H287", "bonds_angstrom": {"O197": 0.976}}, {"atom": "Ga139", "bonds_angstrom": {"O154": 1.924, "N124": 1.933, "N134": 1.947, "N125": 1.955}, "bond_angles_degrees": [102.9, 106.8, 108.0, 109.6, 110.7, 118.8]}, {"atom": "O154", "bonds_angstrom": {"Al276": 1.838, "Al275": 1.902, "Ga139": 1.924}, "bond_angles_degrees": [110.8, 120.5, 128.0]}], "end": [{"atom": "F286", "bonds_angstrom": {"Ga139": 1.968}}, {"atom": "H287", "bonds_angstrom": {"O154": 0.994}}, {"atom": "Ga139", "bonds_angstrom": {"N125": 1.908, "N124": 1.912, "N134": 1.942, "F286": 1.968}, "bond_angles_degrees": [82.8, 83.8, 111.4, 113.0, 120.1, 144.4]}, {"atom": "O154", "bonds_angstrom": {"H287": 0.994, "Al276": 1.789, "Al275": 1.924}, "bond_angles_degrees": [100.1, 103.1, 148.8]}]}, "near_atoms_in_HSE06_angstrom": {"start": {"H287": [0.6, 0.71, 1.44], "F286": [-1.01, -1.04, 1.91], "O154": [-1.41, -0.82, -0.49], "O197": [-0.14, 1.21, 1.84], "Al275": [-2.66, 0.4, 0.27], "Al230": [-0.36, 2.59, 0.68], "O158": [1.02, 2.13, -0.51], "Al276": [-0.75, -2.21, 0.51], "O151": [-1.79, 1.92, -0.45], "Ga139": [-1.23, -0.52, -2.38], "O206": [0.86, -2.66, 1.28], "O157": [2.24, -1.34, -0.66], "O278": [2.56, 0.61, 1.38], "Ga143": [0.99, 1.86, -2.4], "N125": [-0.75, 1.27, -3.01], "Al178": [-0.52, 0.22, 3.32], "Ga142": [1.92, -1.2, -2.48], "Al228": [2.64, 2.11, 0.33], "O207": [1.06, -0.71, 3.37], "N124": [0.13, -1.73, -3.04], "Al174": [0.84, -2.44, 3.04], "O153": [-0.5, -3.57, -0.69], "N129": [2.28, 0.6, -3.09], "O267": [-3.55, -1.14, 1.44], "Al218": [2.49, 0.32, 3.1], "O165": [-4.12, 0.18, -0.74], "O217": [-0.7, -2.74, 3.74], "O234": [-1.87, -3.5, 1.27], "N134": [-2.98, -1.02, -3.07], "O170": [-2.24, 0.12, 3.8], "Ga109": [0.12, -1.72, -5.02], "N94": [-1.21, -0.46, -5.65]}, "top, those over 0.1 Å from the start": {"H287": [0.0, 0.0, 0.0], "F286": [0.66, -0.01, -0.68], "O154": [-1.46, -0.99, -0.35], "O197": [-0.77, 0.86, 1.61], "Al275": [-2.5, 0.45, 0.48], "Al230": [-0.4, 2.46, 0.74], "O158": [1.05, 2.33, -0.47], "Al276": [-0.76, -2.46, 0.38], "O206": [0.89, -2.57, 1.13], "O157": [2.55, -1.41, -0.75], "O278": [2.71, 0.62, 1.35], "Al178": [-0.55, 0.32, 3.29], "O207": [1.05, -0.56, 3.24], "Al174": [0.9, -2.29, 2.89], "O153": [-0.49, -3.78, -0.74], "O267": [-3.43, -1.17, 1.54], "O165": [-3.96, 0.2, -0.65], "O217": [-0.78, -2.3, 3.25]}, "end, those over 0.1 Å from the start": {"H287": [-0.52, -0.56, -0.16], "F286": [0.27, -0.07, -1.24], "O154": [-1.33, -1.0, 0.22], "O197": [-0.8, 1.06, 1.73], "Al275": [-2.43, 0.54, 0.55], "Al230": [-0.39, 2.5, 0.73], "O158": [1.07, 2.24, -0.46], "Al276": [-0.7, -2.58, 0.78], "Ga139": [-1.04, -0.44, -2.66], "O206": [1.07, -2.67, 1.15], "O157": [2.52, -1.32, -0.73], "O278": [2.72, 0.62, 1.36], "N125": [-0.71, 1.37, -3.15], "Al178": [-0.54, 0.4, 3.32], "O207": [1.01, -0.58, 3.25], "N124": [0.21, -1.81, -3.13], "Al174": [0.99, -2.31, 2.88], "O153": [-0.51, -3.7, -0.64], "O267": [-3.52, -1.25, 1.58], "O165": [-3.85, 0.19, -0.63], "O217": [-0.74, -2.43, 2.81], "O234": [-1.99, -3.77, 1.23], "N134": [-2.87, -1.0, -3.02], "O170": [-2.2, 0.0, 3.85]}}, "other_routes_in_r²SCAN": ["Its start relaxed to quite another structure."], "run_times": ["r²SCAN relaxation in our DFT code (285 atoms): 92 s on 16 vCPUs (AMD EPYC).", "r²SCAN single point with a search for lower states in our DFT code, 4 runs (285 to 287 atoms): 141 to 472 s each on 16 vCPUs (AMD EPYC, Intel Xeon).", "sketches of the reaction's routes from a model of springs: 5 s on 2 vCPUs (Intel Xeon).", "searches for saddles and their ends with a learned potential, and not DFT (287 atoms): 32 s on one shared H100.", "r²SCAN single point in our DFT code, 4 runs (287 atoms): 73 to 161 s each on 16 vCPUs (AMD EPYC, Intel Xeon).", "r²SCAN relaxation of a reaction's end in our DFT code, 8 runs (287 atoms): 179 to 456 s each on 16 vCPUs (AMD EPYC, Intel Xeon).", "search of the reaction's routes with the learned potential PET-MAD (287 atoms): 1,366 s on 16 vCPUs (AMD EPYC).", "r²SCAN elastic band in our DFT code (287 atoms): 2,332 s on 16 vCPUs (Intel Xeon).", "HSE06 relaxation in our DFT code (285 atoms): 342 s on 16 vCPUs (AMD EPYC).", "HSE06 single point with a search for lower states in our DFT code (285 atoms): 611 s on 32 vCPUs (AMD EPYC).", "HSE06 relaxation of a reaction's end in our DFT code, 2 runs (287 atoms): 249 to 761 s each on 16 vCPUs (AMD EPYC, Intel Xeon).", "HSE06 elastic band in our DFT code (287 atoms): 2,878 s on 32 vCPUs (Intel Xeon).", "HSE06 single point with a search for lower states in our DFT code, 3 runs (287 atoms): 39 to 40 s each on one H100.", "HISS single point with a search for lower states in our DFT code, 3 runs (287 atoms): 55 to 106 s each on one H100.", "HISS single point with a search for lower states in our DFT code (285 atoms): 607 s on 32 vCPUs (AMD EPYC).", "RPBE single point with a search for lower states in our DFT code, 4 runs (285 to 287 atoms): 148 to 323 s each on 16 vCPUs (AMD EPYC, Intel Xeon).", "r²SCAN+rVV10 single point with a search for lower states in our DFT code, 4 runs (285 to 287 atoms): 207 to 280 s each on 16 vCPUs (AMD EPYC, Intel Xeon).", "r²SCAN displacements of hydrogen in our DFT code, 3 runs (287 atoms): 222 to 281 s each on 16 vCPUs (AMD EPYC, Intel Xeon)."]}